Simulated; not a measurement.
{"material": "amorphous Ni₅₄Ti₂₇Zr₁₉", "nominal_atomic_percent": {"Ni": 54.0, "Ti": 27.0, "Zr": 19.0}, "how_its_cells_were_made": "The learned potential PET-MAD-S 1.6 cooled 6 melts of about 100 atoms (starting temperature 1800 to 1900 K) at 14 to 15 K/ps, with its pressure corrected to DFT's, to 45% of their starting temperature, and then to 300 K in a few ps. VASP, in r²SCAN at one k-point, without spin, then relaxed each glass's atoms and volume at 0 K. So fast a quench leaves more disorder than a real glass has, and the composition may really crystallise or unmix.", "cell": "Number 2 of 6. One cell's values scatter about the glass's.", "atoms_in_the_cell": {"Ni": 54, "Ti": 27, "Zr": 19}, "structure": {"method": "A learned potential's quench, relaxed in r²SCAN by VASP.", "cubic_cell_side_angstrom": 11.292, "positions_angstrom": {"Ni": [[9.98, 2.17, 6.12], [11.04, 8.92, 8.16], [0.22, 1.59, 10.54], [5.16, 3.58, 0.37], [7.42, 8.21, 6.82], [0.75, 9.69, 3.73], [4.58, 1.54, 1.8], [5.86, 10.91, 9.9], [6.08, 5.37, 1.88], [3.96, 8.81, 2.08], [4.89, 9.91, 4.16], [9.47, 10.25, 3.81], [0.63, 1.86, 7.9], [1.46, 2.27, 5.73], [5.53, 9.24, 8.06], [3.61, 3.47, 5.53], [7.11, 7.78, 9.74], [10.17, 0.13, 7.49], [3.09, 2.1, 3.69], [10.52, 5.1, 8.36], [5.08, 8.16, 5.88], [9.79, 4.98, 2.06], [3.9, 5.81, 8.5], [0.86, 1.64, 3.45], [7.98, 5.2, 9.29], [9.49, 8.27, 10.22], [2.85, 6.82, 10.38], [6.41, 10.38, 6.06], [9.02, 6.95, 5.5], [4.55, 3.38, 8.91], [10.13, 5.09, 4.5], [0.73, 3.89, 10.18], [1.87, 9.18, 9.6], [7.71, 2.28, 7.29], [6.66, 1.3, 0.25], [2.46, 6.48, 3.22], [5.76, 4.35, 4.36], [11.09, 3.01, 1.21], [9.78, 9.27, 1.35], [7.76, 4.11, 0.45], [2.41, 0.11, 5.13], [4.04, 10.77, 0.43], [10.66, 7.12, 0.68], [1.28, 9.25, 6.15], [7.76, 2.99, 5.0], [5.96, 7.86, 0.95], [11.17, 4.03, 6.33], [2.36, 2.12, 9.53], [7.22, 11.25, 3.78], [7.64, 9.01, 2.38], [8.03, 0.87, 9.52], [3.65, 10.89, 8.88], [6.67, 6.21, 5.61], [8.52, 0.29, 1.9]], "Ti": [[8.34, 0.48, 5.72], [3.97, 10.33, 6.52], [11.26, 0.23, 5.21], [7.91, 5.39, 3.63], [3.83, 6.43, 1.23], [5.83, 5.68, 10.54], [7.49, 8.74, 4.58], [9.91, 4.84, 10.81], [10.03, 9.14, 6.01], [5.43, 7.25, 3.39], [5.88, 0.84, 7.83], [3.38, 1.76, 7.25], [8.64, 4.69, 6.6], [3.12, 4.42, 10.57], [5.75, 3.81, 6.89], [6.86, 3.08, 9.62], [1.35, 10.89, 7.85], [4.46, 1.55, 10.43], [5.7, 10.64, 2.08], [2.0, 11.22, 10.81], [4.08, 4.09, 2.74], [9.1, 1.91, 0.26], [2.75, 8.52, 4.39], [5.94, 6.66, 7.88], [9.12, 7.08, 8.18], [2.87, 11.03, 2.76], [2.98, 7.95, 7.73]], "Zr": [[3.84, 5.9, 5.62], [7.66, 9.99, 0.02], [8.17, 6.83, 0.82], [1.9, 4.33, 7.77], [11.17, 0.04, 1.82], [6.78, 2.65, 2.45], [8.16, 10.0, 8.29], [9.77, 2.65, 8.75], [1.55, 8.62, 1.07], [1.28, 4.27, 4.1], [0.39, 6.67, 6.24], [10.57, 7.52, 3.29], [1.05, 5.38, 1.23], [0.53, 6.92, 9.64], [2.2, 2.34, 1.14], [9.75, 2.54, 3.44], [10.57, 10.52, 10.2], [5.28, 1.36, 4.88], [4.51, 8.66, 10.33]]}}, "density": {"method": "The volume that VASP's r²SCAN gave after the learned potential's quench.", "known_error": "Against 31 measured amorphous metals it was 3% high on average, and its root-mean-square error in a change was 9%.", "g_per_cm3": 7.14}, "resistivity": {"method": "Calculated by the Kubo–Greenwood formula, in r²SCAN without spin, by our plane-wave PAW DFT code, at 500 eV on a shifted 3×3×3 mesh. The formula's delta function is broadened to a half-width of 0.1 eV at 1/e of its height. The conductivity is averaged over the axes. The structure is VASP's relaxed one, with no thermal motion, so the temperature enters only by the Fermi function. Spin–orbit coupling, localisation beyond the cell, and a real sample's impurities, voids and surfaces are left out.", "known_error": "It narrowly missed our bar on 93 measured amorphous metals with under 40% of Mn, Fe and Co. It was about 10% low on average, and the root-mean-square error of the logarithm was 26% (32% among films), against 53% for one constant. By a split made afterwards, the 71 that are based on transition metals give 21% against 28%, with 83% of clearly different pairs in the right order, where our bar is 85%. All ten that measure over 300 µΩ cm came out at 0.4 to 0.7 of that. Only one of the 93 held nitrogen, and none was a boride or phosphide of an early transition metal.", "cautions": ["Some of these results are doubtful; see the notes after them."], "at_300_k_microohm_cm": 219.0, "at_other_broadenings_microohm_cm": {"0.05 eV": 230.0, "0.2 eV": 208.0, "0.4 eV": 192.0}, "notes_on_the_results": {"cautions": ["In this cell, the program found no broadening at which the conductivity is level at 300 K.", "The ten checked alloys that were calculated at over 200 µΩ cm came out at 0.5 to 1.4 of their measured values, and mostly too low."]}}, "density_of_states": {"method": "Our sums over the same levels, in r²SCAN without spin, by our plane-wave PAW DFT code, each broadened by exp(−x²/s²) with s = 0.15 eV, and counting both spins.", "known_error": "It wasn't checked against measurements. A measured Sommerfeld coefficient is larger than the bare one, by the electrons' coupling to vibrations and spins.", "at_the_fermi_level_per_ev_and_atom": 0.77}, "run_times": ["r²SCAN ground state and Kubo–Greenwood sums in our DFT code (100 atoms): 319 s on 16 vCPUs (AMD EPYC)."]}